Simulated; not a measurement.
{"formula": "CaMgGe", "space_group": "Pnma", "property": "lattice thermal conductivity", "of": {"temperature_K": 300}, "method": {"name": "the phonons' Boltzmann equation with three-phonon, four-phonon and isotope scattering, and wave-like tunnelling between branches, on forces from r²SCAN", "program": "The DFT code, phono3py 4.13 and FourPhonon 1.3, with our own scripts for the force constants", "known_error": "In our test of r²SCAN near 300 K on 44 crystals that are bonded in three dimensions, it lay typically 13% above single crystals' measured values and 50% above polycrystals', and one in ten was off by a factor of 2."}, "notes": ["The crystal is taken as perfectly ordered, and any mixing of its elements on one kind of site, as in a solid solution, would usually lower the conductivity, and greatly if their masses differ widely.", "The conductivity is a mean over directions, for the perfect lattice as it is at 0 K, whether or not that survives to this temperature.", "The force constants were fitted to the forces in 118 randomly displaced supercells, without the long-range forces of Born charges, for which the crystal's gap in r²SCAN is too narrow.", "The strongest bonds set the cubic forces' share, which says little of a loosely held atom.", "The carriers' medians are weighted by the heat that each mode carries, and that of the free path needn't be the product of the other two. These medians follow whichever modes still carry the heat, so more scattering can raise them.", "Branches are counted from the lowest at each wavevector.", "The phonons' mesh has 637 wavevectors, and a listed mode's share of the heat is that of all its equivalent wavevectors together. The modes nearest Γ also stand for the longer waves that the mesh misses, so their shares, and those of the lowest frequencies, depend on the mesh.", "Tunnelling between branches is in the conductivity, and is left out of the shares of the heat and of the medians.", "The grains' walls are taken to scatter every phonon. The values by axis within one grain have the bulk crystal's tunnelling.", "Wavevectors q are in the reciprocal axes of the conventional cell."], "caution": "The crystal's structure or ground state is in some doubt; see the notes after the results.", "structure": {"cell": {"a": 7.5, "b": 4.439, "c": 8.33}, "sites": [["Ca", "4c", 0.0197, 0.25, 0.1805], ["Mg", "4c", 0.1428, 0.25, 0.5634], ["Ge", "4c", 0.2691, 0.25, 0.8856]], "relaxed_in": "r²SCAN", "starting_structure": "a calculated one from the Materials Project"}, "values": {"conductivity_W_per_m_K": 4.6, "conductivity_by_axis_W_per_m_K": {"a": 4.6, "b": 4.8, "c": 4.2}, "isotopically_pure_conductivity_W_per_m_K": 4.7, "conductivity_in_100_nm_grains_W_per_m_K": 3.4, "conductivity_by_axis_within_one_100_nm_grain_W_per_m_K": {"a": 3.3, "b": 3.6, "c": 3.2}, "frequency_below_which_heat_is_carried_in_100_nm_grains_cm-1": {"50%": 80, "90%": 148}, "percent_of_heat_by_the_lowest_three_branches_in_100_nm_grains": 62, "lattice_thermal_diffusivity_mm2_per_s": 2.7, "isochoric_heat_capacity_MJ_per_m3_K": 1.68, "heat_carriers": {"median_free_path_nm": 26, "median_speed_km_per_s": 3.0, "median_lifetime_ps": 9.0, "percent_of_heat_capacity_that_carries_half_the_heat": 1.7}, "frequency_below_which_heat_is_carried_cm-1": {"50%": 72, "90%": 131}, "percent_of_heat_by_frequency_cm-1": {"0 to 40": 18, "40 to 60": 21, "60 to 80": 21, "80 to 100": 16, "100 to 120": 10, "120 to 140": 6, "140 to 160": 2, "160 to 180": 2, "over 180": 4}, "percent_of_heat_by_branch": {"1": 22, "2": 22, "3": 27, "4": 5, "5": 4, "6": 3, "7 to 36": 17}, "modes_that_carry_the_most_heat": [{"branch": 3, "at": "q = (1/7, 1/13, 1/7)", "equivalent_wavevectors": 8, "frequency_cm-1": 58, "speed_km_per_s": 5.3, "lifetime_ps": 14, "percent_of_heat": 2.3}, {"branch": 3, "at": "q = (0, 1/13, 0)", "equivalent_wavevectors": 2, "frequency_cm-1": 33, "speed_km_per_s": 5.5, "lifetime_ps": 38, "percent_of_heat": 2.2}, {"branch": 3, "at": "q = (1/7, 0, 0)", "equivalent_wavevectors": 2, "frequency_cm-1": 37, "speed_km_per_s": 5.6, "lifetime_ps": 32, "percent_of_heat": 2.1}, {"branch": 3, "at": "q = (1/7, 0, 1/7)", "equivalent_wavevectors": 4, "frequency_cm-1": 46, "speed_km_per_s": 5.2, "lifetime_ps": 20, "percent_of_heat": 1.9}, {"branch": 3, "at": "q = (0, 0, 1/7)", "equivalent_wavevectors": 2, "frequency_cm-1": 30, "speed_km_per_s": 5.1, "lifetime_ps": 39, "percent_of_heat": 1.8}, {"branch": 3, "at": "q = (0, 1/13, 1/7)", "equivalent_wavevectors": 4, "frequency_cm-1": 47, "speed_km_per_s": 5.7, "lifetime_ps": 17, "percent_of_heat": 1.8}, {"branch": 3, "at": "q = (1/7, 1/13, 0)", "equivalent_wavevectors": 4, "frequency_cm-1": 48, "speed_km_per_s": 5.4, "lifetime_ps": 17, "percent_of_heat": 1.7}, {"branch": 2, "at": "q = (1/7, 1/13, 0)", "equivalent_wavevectors": 4, "frequency_cm-1": 31, "speed_km_per_s": 3.5, "lifetime_ps": 34, "percent_of_heat": 1.4}], "heat_capacity_weighted_anharmonic_linewidth_percent_of_frequency": 1.1, "cubic_forces_at_classical_thermal_displacements_percent_of_harmonic": 18, "four_phonon_percent_of_heat_carrying_phonons_scattering": 6, "tunnelling_percent_of_conductivity": 4}, "ground_state": {"method": "r²SCAN", "program": "dft", "energy_above_hull_meV_per_atom": 0, "magnetic_order": "none"}, "notes_on_the_results": {"notes": ["The conductivity would be 7% higher without four-phonon scattering, and 1% higher in the relaxation-time approximation.", "Our own correction for the longest sound waves, which phono3py's mesh samples poorly, gives 10% of the conductivity.", "Tunnelling isn't calculated again for the mean values without four-phonon scattering, with one isotope of each element and in grains, but is held at 0.18 W/(m K).", "By the fitted force constants, the lowest optical mode at Γ is 96 cm⁻¹, moving the atoms mostly along c, with 80% of its kinetic energy on Ge and 13% on Ca; and the lowest mode of the waves that double the cell, at q = (0, 0, 1/2), is 64 cm⁻¹, moving the atoms mostly along a, with 56% of its kinetic energy on Ge, 28% on Ca and 15% on Mg.", "A separate calculation of its harmonic spectrum, by frozen waves, found no imaginary mode at its own wavevectors.", "The remaining notes are on the crystal's structure and ground state.", "Learned potentials relaxed some other structures of this formula and put them higher, and DFT didn't calculate them, so one may still be lower.", "In r²SCAN, a gap as narrow as this crystal's is often half the real one, or less."]}, "run_times": {"this_property": ["Drawing of randomly displaced supercells: 2 s on 4 vCPUs (AMD EPYC).", "r²SCAN single point, 122 runs: from 19 s (36 atoms, 3×3×3 k-mesh) to 80 s (60 atoms, 18 k-points) on 16 vCPUs (AMD EPYC), summing to 78 min.", "phono3py and FourPhonon, phonon Boltzmann transport with three-phonon scattering and randomly sampled four-phonon processes, after a fit of force constants to given forces (12 atoms, 637 three-phonon q-points): 2.8 min on 16 vCPUs (Intel Xeon).", "Together these used 21 vCPU-hours."]}}